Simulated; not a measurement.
{"formula": "Sr4AlRuO8", "space_group": "Cmmm", "property": "magnetic ordering temperature, exchange couplings and magnons", "method": {"name": "r²SCAN linear response, with a classical Monte Carlo", "program": "The DFT code and UppASD 6.0.2", "known_error": "On insulators it came within a fifth of the measured ordering temperature for 10 of 16 in our first test, but within a quarter for only 3 of 11 in a second, where it gave 0.5 to 5 times the measured one."}, "notes": ["The spins are turned slightly, with all the electrons free to relax, and the energy is mapped on E = −Σ J e·e over pairs of unit vectors, so a positive J favours parallel spins.", "The response is on a k-mesh of 75 points, with 292 empty bands and a smearing of 0.05 eV.", "Moments on 4d and 5d elements, here Ru, often shrink when they're turned far, which this model leaves out. Of the insulators on which we first tested this response against measurement, only one had such spins.", "The Curie–Weiss temperature is much rougher than an ordering temperature, and can have the wrong sign where couplings compete.", "A coupling's neighbours are the number of such pairs that an atom of its first site has, on average.", "With the same couplings, quantum spins S would have mean-field and Curie–Weiss temperatures (S + 1)/S times as large as these classical ones.", "An element's sites are numbered as they come in the structure.", "The remaining notes are on the crystal's structure and ground state.", "r²SCAN can choose the wrong magnetic order, or give one to a crystal that really has none."], "caution": "Some of these results are doubtful; see the notes after them.", "structure": {"cell": {"a": 5.434, "b": 12.527, "c": 5.431}, "sites": [["Sr", "4i", 0, 0.3528, 0], ["Sr", "4j", 0, 0.1435, 0.5], ["Al", "2a", 0, 0, 0], ["Ru", "2c", 0.5, 0, 0.5], ["O", "4i", 0, 0.1541, 0], ["O", "4j", 0, 0.3408, 0.5], ["O", "8o", 0.2486, 0, 0.249]], "relaxed_in": "r²SCAN", "starting_structure": "a calculated one, made by putting other elements into a structure from the Materials Project or the Crystallography Open Database and relaxing it with the learned potential PET-OMat"}, "values": {"neel_temperature_K": 40, "mean_field_temperature_K": 97, "curie_weiss_temperature_K": -100, "model_keeps_the_order": true, "magnon_bandwidth_meV": 17, "fastest_magnon_speed_km_per_s": 10, "mean_spins_with_what_they_induce_μB": {"Ru": 2.92}, "chief_couplings": [{"pair": "Ru–Ru", "distance_Å": 5.43, "neighbours": 4, "spins": "opposed", "J_meV": -6.25}, {"pair": "Ru–Ru", "distance_Å": 6.83, "neighbours": 4, "spins": "half opposed", "J_meV": -0.17}, {"pair": "Ru–Ru", "distance_Å": 8.72, "neighbours": 8, "spins": "half opposed", "J_meV": -0.04}]}, "ground_state": {"method": "r²SCAN", "program": "dft", "energy_above_hull_meV_per_atom": 0, "magnetic_order": "antiferromagnetic"}, "notes_on_the_results": {"notes": ["In this calculation it is an insulator. The moment on O3 (0.14 μB) counts as induced, and not as a spin.", "All of one atom's couplings add up to: Ru +25.1 meV. In such a sum each counts as positive where it favours this order. The model fades them out between 7 and 14 Å, and each sum is of the faded ones, though the chief couplings are given whole. In the model, parallel spins lie 26 meV per spin above this order, with the structure held.", "In the model this order is stable against every small turn, so no spiral, canting or other order lies lower.", "In one direction its order has next to no stiffness, since its layers or chains are hardly coupled or since couplings cancel, and a lone layer or chain of such spins never quite orders. So the Monte Carlo's figure is only an estimate: the temperature at which the order spreads across the finite sample that was simulated, or across one of its layers. Whether and where the real crystal orders would depend on its anisotropy and on quantum fluctuations, which are left out.", "The magnons are from linear spin-wave theory without anisotropy. The long waves' speed in the slowest direction couldn't be settled.", "In our tests this response put near neighbours' couplings up to about 4 meV too far in favour of the order that it started from. With couplings as weak as these, that can decide whether the order is stable, and raise its temperature and its magnons' energies and speeds.", "The remaining notes are on the crystal's structure and ground state.", "Without a U, the gap in r²SCAN of a compound with moments on an open d shell can be several times too narrow.", "The ground state leaves out spin–orbit coupling, which is strong on Ru, and can change or remove the moments, and with them the order and any gap."]}, "run_times": {"this_property": ["r²SCAN single point (28 atoms, 45 k-points, spin-polarised, light settings): 11 s on 16 vCPUs (AMD EPYC).", "r²SCAN single point with exchange couplings (28 atoms, 75 k-points, spin-polarised): 4.2 min on 16 vCPUs (AMD EPYC).", "UppASD, classical Heisenberg Monte Carlo temperature scan with the model's ground state and spin waves (2 spins and 62 couplings per cell, supercells of some thousands of spins): 36 s on 16 vCPUs (Intel Xeon).", "Together these used 79 vCPU-minutes."]}}